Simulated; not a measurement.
{"formula": "Rb4AcPa3O12", "space_group": "Im-3m", "property": "optical response and colour of a metal", "method": {"name": "r²SCAN", "program": "dft", "known_error": "In our tests on 21 metals, its reflectance near 633 nm missed the measured one by 4 percentage points in the median, but by 19 to 28 in copper, TiN and AuAl₂, and in an earlier test by 38 in VN."}, "notes": ["The spectrum is that of independent particles, without local fields or spin–orbit coupling. The free electrons' damping isn't calculated, but taken as 0.1 eV. The transitions between bands are smeared by 0.1 eV, and their lifetimes, which would smooth peaks and dips, are left out.", "A reflectance is a flat surface's at normal incidence, and the colour is that of its mirror reflection in daylight. They and ε are means over polarisations. The film is free-standing and has that mean ε, and the sunlight is AM1.5G. The sphere is far smaller than the wavelength, and a value for a range is a mean over photon energy. The dip is the lowest clear local minimum from 390 to 750 nm, and its place is only rough.", "These are the figures of the magnetic order that is given, and can change much with that order. The plasma energy and colour can be far off if the moments are false. Correlation, which makes the electrons of a narrow f band heavier, is left out, so the real plasma energies are probably lower. r²SCAN misplaces the f levels of Pa, so the transitions from or to them are unreliable.", "The lowest plasmon is taken as the first energy at which ε₁ rises through zero with an ε₂ under 2, or under 5 if that zero is sharp. The strongest peak of energy loss can lie far higher.", "The remaining notes are on the crystal's structure and ground state.", "Few compounds of Pa have been made, so a missing competing phase is likelier than usual.", "Without a U, r²SCAN can turn an insulating oxide or halide with moments into a metal.", "r²SCAN can give a metal moments that are too large, or that the real one lacks, and can choose the wrong order."], "caution": "The crystal's structure or ground state is in some doubt; see the notes after the results.", "values": {"unscreened_plasma_energy_of_free_electrons_eV": 2.38, "lowest_plasmon_eV": 1.26, "interband_onset_eV": null, "width_of_clear_window_above_plasmon_eV": 0.47, "reflectance_percent": {"450 nm": 7, "550 nm": 4, "633 nm": 3, "650 nm": 4}, "permittivity_at_633_nm": {"ε1": 1.4, "ε2": 0.83}, "dip_in_reflectance": {"wavelength_nm": 600, "reflectance_percent": 2}, "interband_ε2": {"0.5 eV": 5.4, "0.75 eV": 0.62, "1 eV": 0.17, "1.25 eV": 0.48, "1.5 eV": 0.85, "2 eV": 0.61, "3 eV": 0.16, "5 eV": 2.4}, "colour_CIELAB": {"L*": 23, "a*": 0, "b*": -14, "C*": 14}, "sunlight_absorbed_by_an_opaque_piece_percent": 76, "daylight_through_a_10_nm_film_percent": 96, "absorption_of_a_small_sphere_in_water_um2_per_um3": {"400 to 700 nm": 3.0, "700 to 1350 nm": 22}, "mean_interband_ε2_from_800_to_2500_nm": 0.96}, "structure": {"cell": {"a": 8.932}, "sites": [["Rb", "8c", 0.25, 0.25, 0.25], ["Ac", "2a", 0, 0, 0], ["Pa", "6b", 0, 0.5, 0.5], ["O", "12d", 0.25, 0, 0.5], ["O", "12e", 0.2706, 0, 0]], "relaxed_in": "r²SCAN", "starting_structure": "a calculated one from the Alexandria database"}, "ground_state": {"method": "r²SCAN", "program": "dft", "energy_above_hull_meV_per_atom": 83, "magnetic_order": "ferromagnetic", "kind_of_order_is_decided_in_this_method": false}, "notes_on_the_results": {"notes": ["With the transitions between bands, the lowest plasmon lies at 1.26 eV, where the mean ε₁ rises through zero and ε₂, with the free electrons' part, is 0.79.", "Up to 8 eV, the mean ε₂ of the transitions between bands has local peaks of 1.2 at 1.8 eV, 2.5 at 5.0 eV and 4.6 at 6.4 eV. It is already over 1 at 0.3 eV, the lowest energy that is looked at, so no onset is given. But it falls under 1 higher up. Counting only energies below 5 eV, it stays there longest from 1.90 eV, and that stretch ends at 4.42 eV. It stays under 1 from the plasmon up to 1.73 eV, which is a clear window of 0.47 eV.", "Between 0.5 and 5 eV, a small sphere of it in water absorbs with its most prominent peak at 0.98 eV, where its cross-section for each volume is 136 μm² per μm³ and ε is −3.4 + 0.76i. The sphere's plasmon needs ε₁ near −3.5 and a small ε₂.", "The remaining notes are on the crystal's structure and ground state.", "The magnetic order is undecided, since the lowest states are too close to rank with confidence.", "The ground state's Fermi level lies about 0.4 eV below a gap of about 3.4 eV, with 2 holes between them for every 20 atoms.", "The moments vanish in a run with spin–orbit coupling, so the magnetic order that is given may exist only without it."]}, "run_times": {"this_property": ["r²SCAN single point with independent-particle optics (20 atoms, 7×7×7 k-mesh, 153 empty bands, k·p interpolation between the k-points, spin-polarised): 28 min on 16 vCPUs (Intel Xeon)."]}}